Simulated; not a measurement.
{"material": "La₂Ni₃ on AlGaAs₂(001)", "family": "metallic compounds on III–V and II–VI semiconductors", "design": {"semiconductor": "AlGaAs2", "face": "(001)", "contact": "La2Ni3"}, "name": "La₂Ni₃ on AlGaAs₂(001)", "semiconductor": "AlGaAs2", "semiconductor_face": "(001)", "contact": "La2Ni3", "contact_structure": "relaxed from COD 1540869", "contact_space_group": "Cmce", "spin": "none, so any magnetic order is left out", "terminating_element": null, "segregated_element": null, "method": "Periodic cells of alternating semiconductor and contact, each with two interfaces and its own orientation of the contact, which takes the strain. The learned potential PET-MAD chose each cell's endings and arrangement. Our DFT code then relaxed all but the semiconductor's middle in r²SCAN (PAW, 480 eV). A barrier joins r²SCAN's Fermi level to the bulk's HSE06 band edges through the electrostatic potential in that middle, with spin–orbit coupling in the valence edge. It and the interface energy are means of the cell's two interfaces. The interface energy is against the bulk semiconductor and the strained contact, whose strain energy is the learned potential's, at the chemical potentials given, which are in the middle of any range that is left free, and against the pure element for any added atoms. That with no reservoir has each cell at the potentials that favour it least, of those that the two crystals allow with the difference between the two mixed elements held as given. A relaxation has settled once its forces are under 0.12 eV/Å and the next step promises under 0.03 eV, or once they are under 0.35 eV/Å and two steps have gained under 0.03 eV.", "check_against_measurements": {"summary": "This method failed its comparison with measurements on such contacts. Against 47 published barriers of cleanly laid contacts on III–V crystals, nearly all pure metals and two on an antimony-covered face, it was 0.30 eV off (root mean square), and 0.19 eV too low on average. The difference between two contacts on one crystal was 0.22 eV off, which is worse than the 0.17 eV of predicting none, though the difference between two semiconductors under one metal did beat that. These compounds, the ordered alloys and interface energies are unchecked. So these values are this method's, and aren't known to be a real contact's.", "properties": {}}, "notes": ["arsenic's chemical potential is against its layers as r²SCAN relaxed them, which lie much further apart than in grey arsenic", "every interface is clean and at 0 K; the search lets the outer 3 to 4 Å of each crystal mix, which for a reactive metal can take up most or all of the contact, as that may be only 11 Å thick", "the search is short and can miss the lowest arrangement, and the barriers have no image lowering or band bending", "the k-mesh is shifted to leave out the zone's centre, so states at a band's very edge aren't sampled; a negative barrier means that the Fermi level lies in the band, and its size is rough", "VASP supplied the band edges' small steps from the k-mesh to the true extrema, and the spin–orbit shift", "the two mixed elements' chemical potentials differ as the energies of formation of AlAs and GaAs do, or as nearly as the contact allows", "AlGaAs₂ is an ordered crystal, which stands for the alloy with equal parts", "a parent compound's calculated gap is 0.2 to 0.4 eV too narrow, so this crystal's is probably narrower than the real alloy's"], "caution": "Some of these results are doubtful; see the notes after them.", "electron_barrier_eV": 0.39, "hole_barrier_eV": 1.35, "hse06_band_gap_eV": 1.74, "interface_energy_J_per_m2": -1.6, "interface_energy_with_no_reservoir_J_per_m2": -1.02, "values_are": "means over the cells", "cells_without_a_result": 0, "barrier_standard_error_eV": 0.18, "barrier_standard_error_is": "from the difference between a cell's two interfaces", "chemical_potentials_against_the_elements_eV": {"Al": -0.79, "Ga": -0.45, "As": -0.45, "La": -0.34, "Ni": -0.23}, "cells": [{"contact_face": "(111)", "contact_strains_percent": [5.3, -6.6], "area_angstrom2": 48.4, "formula": "Al11As27Ga12La19Ni21", "electron_barrier_eV": 0.39, "hole_barrier_eV": 1.35, "interface_energy_J_per_m2": -1.6, "rough_electron_barriers_at_the_semiconductors_upper_and_lower_faces_from_the_field_in_its_middle_eV": [0.57, 0.21], "k_mesh": [6, 4, 1], "largest_force_eV_per_angstrom": 0.047, "relaxation_settled": true, "thickest_mixed_layer_angstrom": 2.9, "contact_atoms": 40, "contact_atoms_over_3.6_angstrom_from_the_semiconductors": 24, "structure_from_the_learned_potential": {"lattice_angstrom": [[4.015, 4.015, 0.0], [-8.029, 4.015, 0.0], [0.509, 2.384, 40.052]], "species": ["Ni", "La", "Ni", "Ni", "La", "La", "As", "As", "As", "Ni", "La", "La", "Al", "Al", "As", "As", "As", "Ga", "Ga", "Ga", "As", "As", "As", "Al", "Al", "Al", "As", "As", "As", "Ga", "Ga", "Ga", "As", "As", "As", "Al", "Al", "Al", "As", "As", "As", "Ga", "Ga", "Ga", "As", "As", "As", "Al", "Al", "Al", "As", "As", "As", "La", "La", "Ga", "Ga", "Ga", "As", "As", "As", "La", "La", "La", "Ni", "Ni", "La", "Ni", "Ni", "Ni", "Ni", "La", "Ni", "La", "La", "Ni", "La", "Ni", "Ni", "Ni", "Ni", "La", "Ni", "La", "La", "Ni", "La", "Ni", "Ni", "Ni"], "cartesian_positions_angstrom": [[1.421, 3.596, -15.836], [-0.205, 1.095, -14.689], [-3.014, 6.346, -14.383], [2.532, 2.808, -13.881], [-0.4, 4.477, -13.753], [-4.577, 4.341, -13.126], [-2.347, 2.283, -12.622], [-2.394, 6.145, -12.089], [1.244, 2.356, -12.018], [-0.136, 5.998, -11.087], [3.389, 4.185, -11.069], [-1.918, 3.834, -10.033], [-5.811, 3.056, -9.806], [-6.01, 5.566, -9.732], [0.156, 5.944, -8.68], [-3.882, 6.099, -8.582], [-0.041, 1.978, -8.505], [-4.036, 3.986, -7.148], [0.02, 3.996, -7.085], [-0.008, 0.027, -7.033], [-6.002, 4.015, -5.686], [1.997, 4.012, -5.66], [-2.02, 4.017, -5.709], [-2.007, 6.022, -4.256], [2.007, 2.007, -4.256], [-2.007, 2.007, -4.256], [0.0, 6.022, -2.844], [-4.015, 6.022, -2.844], [0.0, 2.007, -2.844], [-4.015, 4.015, -1.422], [0.0, 0.0, -1.422], [0.0, 4.015, -1.422], [-6.022, 4.015, 0.0], [2.007, 4.015, 0.0], [-2.007, 4.015, 0.0], [-2.007, 6.022, 1.411], [2.007, 2.007, 1.411], [-2.007, 2.007, 1.411], [0.0, 6.022, 2.822], [-4.015, 6.022, 2.822], [0.0, 2.007, 2.822], [-4.015, 4.015, 4.245], [0.0, 0.0, 4.245], [0.0, 4.015, 4.245], [-6.021, 3.977, 5.709], [2.012, 4.063, 5.681], [-2.008, 3.986, 5.675], [1.951, 2.036, 7.02], [-2.013, 5.935, 7.097], [-1.961, 2.047, 7.14], [-4.08, 6.016, 8.512], [0.075, 2.032, 8.596], [-0.007, 5.945, 8.621], [-6.066, 3.891, 9.844], [2.13, 4.138, 10.004], [-0.753, 3.932, 10.243], [-3.063, 3.36, 10.562], [-3.947, 5.679, 11.053], [1.932, 1.947, 12.177], [-2.031, 5.953, 12.544], [-2.123, 1.953, 12.619], [-0.021, 3.948, 13.477], [-3.986, 7.949, 13.626], [-4.261, 3.983, 13.718], [-2.537, 5.647, 14.869], [-4.996, 6.564, 15.596], [-1.682, 2.124, 15.761], [0.935, 3.82, 16.255], [-0.83, 5.416, 16.47], [1.07, 1.434, 16.42], [-2.656, 7.127, 16.674], [-4.0, 4.328, 17.287], [-2.997, 1.64, 18.089], [3.036, 3.477, 18.196], [-0.27, 2.947, 18.711], [-6.411, 4.792, 18.749], [-1.541, 6.041, 19.254], [-2.864, 3.282, 19.966], [-4.558, 4.908, 20.317], [1.471, 4.904, 20.338], [1.761, 2.493, 20.703], [-3.561, 7.758, 21.356], [-2.748, 5.0, 21.916], [-0.8, 2.869, 22.011], [-0.149, 6.353, 22.502], [1.849, 4.138, 22.578], [-5.177, 5.601, 23.451], [-2.5, 6.828, 23.996], [-4.248, 8.486, 24.067], [-2.218, 4.455, 24.208]]}, "structure_relaxed_in_r2scan": {"lattice_angstrom": [[4.015, 4.015, 0.0], [-8.029, 4.015, 0.0], [0.468, 2.187, 40.161]], "species": ["Ni", "La", "Ni", "Ni", "La", "La", "As", "As", "As", "Ni", "La", "La", "Al", "Al", "As", "As", "As", "Ga", "Ga", "Ga", "As", "As", "As", "Al", "Al", "Al", "As", "As", "As", "Ga", "Ga", "Ga", "As", "As", "As", "Al", "Al", "Al", "As", "As", "As", "Ga", "Ga", "Ga", "As", "As", "As", "Al", "Al", "Al", "As", "As", "As", "La", "La", "Ga", "Ga", "Ga", "As", "As", "As", "La", "La", "La", "Ni", "Ni", "La", "Ni", "Ni", "Ni", "Ni", "La", "Ni", "La", "La", "Ni", "La", "Ni", "Ni", "Ni", "Ni", "La", "Ni", "La", "La", "Ni", "La", "Ni", "Ni", "Ni"], "cartesian_positions_angstrom": [[1.442, 3.648, -15.873], [-0.246, 1.12, -14.718], [-2.984, 6.389, -14.375], [2.481, 2.806, -13.884], [-0.411, 4.457, -13.807], [-4.574, 4.363, -13.138], [-2.362, 2.276, -12.608], [-2.334, 6.127, -12.088], [1.227, 2.349, -11.996], [-0.127, 5.978, -11.048], [3.421, 4.138, -11.17], [-1.848, 3.798, -10.084], [-5.811, 3.044, -9.789], [-6.021, 5.564, -9.713], [0.19, 5.965, -8.662], [-3.874, 6.093, -8.579], [-0.042, 1.952, -8.478], [-4.029, 3.977, -7.16], [0.005, 3.996, -7.094], [-0.015, 0.002, -7.026], [-6.0, 4.014, -5.674], [1.985, 4.009, -5.652], [-2.025, 4.018, -5.691], [-2.007, 6.022, -4.256], [2.007, 2.007, -4.256], [-2.007, 2.007, -4.256], [0.0, 6.022, -2.844], [-4.015, 6.022, -2.844], [0.0, 2.007, -2.844], [-4.015, 4.015, -1.422], [0.0, 0.0, -1.422], [0.0, 4.015, -1.422], [-6.022, 4.015, 0.0], [2.007, 4.015, 0.0], [-2.007, 4.015, 0.0], [-2.007, 6.022, 1.411], [2.007, 2.007, 1.411], [-2.007, 2.007, 1.411], [0.0, 6.022, 2.822], [-4.015, 6.022, 2.822], [0.0, 2.007, 2.822], [-4.015, 4.015, 4.245], [0.0, 0.0, 4.245], [0.0, 4.015, 4.245], [-6.026, 3.978, 5.671], [2.003, 4.09, 5.641], [-2.002, 4.002, 5.642], [1.971, 2.055, 6.958], [-2.019, 5.942, 7.087], [-1.971, 2.072, 7.122], [-4.094, 6.025, 8.419], [0.079, 2.056, 8.526], [0.013, 5.997, 8.584], [-6.072, 3.921, 9.813], [2.204, 4.105, 10.009], [-0.679, 3.96, 10.201], [-3.028, 3.5, 10.532], [-3.898, 5.885, 11.136], [1.889, 1.878, 12.146], [-1.991, 5.876, 12.717], [-2.129, 1.98, 12.568], [0.041, 3.898, 13.49], [-4.004, 7.91, 13.601], [-4.264, 3.98, 13.715], [-2.558, 5.593, 15.036], [-4.974, 6.612, 15.669], [-1.685, 2.142, 15.738], [0.996, 3.853, 16.265], [-0.802, 5.427, 16.55], [1.081, 1.486, 16.465], [-2.718, 7.183, 16.726], [-4.056, 4.342, 17.324], [-2.96, 1.687, 18.151], [3.025, 3.521, 18.28], [-0.243, 2.97, 18.708], [-6.409, 4.779, 18.822], [-1.532, 6.036, 19.235], [-2.807, 3.295, 20.041], [-4.548, 4.884, 20.397], [1.471, 4.88, 20.399], [1.742, 2.449, 20.752], [-3.517, 7.663, 21.423], [-2.71, 4.975, 21.998], [-0.801, 2.795, 22.058], [-0.106, 6.264, 22.54], [1.876, 4.055, 22.631], [-5.18, 5.548, 23.517], [-2.472, 6.724, 24.039], [-4.228, 8.396, 24.168], [-2.208, 4.326, 24.259]]}}], "notes_on_the_results": {"notes": ["in cell 1 the two interfaces together are rich in the semiconductor's anions, as the search could choose among a face's endings and add atoms; a real contact with fewer to draw on could have another barrier", "in its cell the two crystals have mixed, so the interface isn't abrupt: the barrier there is that of the mixed layer found, and not of the contact's own crystal and face, and the interface energy includes the heat of that reaction, as far as this thin cell and short search let it go", "the search could add or remove atoms at the chemical potentials given, as if from a reservoir, and the interface energy includes what that gained; had the two crystals been their only source, with pure elements left over or the alloy's proportions shifted, the same cells would give −1.02 J/m², or less if those elements reacted in turn", "along (001) this ordered alloy is a stack of pure planes, and the search tried only three of each face's four endings, so which parent compound's layer meets the contact, and a surplus of up to a plane, may come from that limit or from only a slight preference"]}, "run_times": ["structure search with the learned potential PET-MAD, 2 runs (90 to 193 atoms): 520 to 1,221 s each on 16 vCPUs (AMD EPYC).", "r²SCAN relaxation in our DFT code (90 atoms): 236 s on 16 vCPUs (AMD EPYC).", "r²SCAN single point in our DFT code (90 atoms): 655 s on 16 vCPUs (AMD EPYC)."]}